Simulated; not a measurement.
{"material": "amorphous SiO₂/largely crystalline HfO₂ with an oxide layer of 50% Hg and 50% La", "family": "dipole layers between amorphous silica and largely crystalline hafnia", "design": {"dopant": "La", "codopant": "Hg", "share": 50}, "added_cations_1e14_per_cm2": {"Hg": 3.63, "La": 3.63}, "method": "Learned potentials made this structure. NEP89 quenched the two films, and PET-MAD relaxed them, and then, with every mass set to 25 u, melted the middle of the stack at 5000 K, held it at 3200 K for 4.5 ps, cooled it to 1400 K in 9 ps and then to 100 K, and relaxed it. r²SCAN at 500 eV (PAW, Γ point, dipole correction) then relaxed it for up to 12 steps, towards 0.12 eV/Å. Atoms tagged 0 stayed where the potentials put them, and those tagged 2 moved as one body. The undoped stacks' and crystalline oxides' values were calculated beforehand in the DFT code, with the same PAW files. A threshold shift is the vacuum step of a blank, which is the same stack with a layer of HfO₂, less this stack's.", "check_against_measurements": "This method missed its check: for six elements, differences between mean shifts were 0.32 V off, where 0.25 was allowed and predicting no change gives 0.44. That supports a large change's direction, and not its size. The other quantities are unchecked. No measured shift was compared for Hg.", "limits": "There is no silicon channel, gate metal or fixed charge, and the layer was put at the interface by hand. The potentials have no explicit long-range electrostatics. PET-MAD's energies favour large dipoles more than r²SCAN's do, so it probably exaggerates differences between layers. The slab's free faces can set its gap. The melt's height is fixed by an assumed volume for each oxide, which the added thickness mostly repeats.", "note": "This is one small glass. Its step scatters from glass to glass by 0.6 to 1.2 V, depending on the layer, so only the mean of many is a prediction. A state's shares are as the DFT code divides it among the atoms, and another division would give other shares.", "zero_of_the_shifts": "The blank only adds HfO₂ to HfO₂, which should shift nothing, yet its vacuum step lies 0.26 ± 0.05 V from that of the stack with no layer, for an unknown cause. So the zero of these shifts is unsure by about that much, and those from the blank were mostly more negative than the measured ones.", "r2SCAN": {"vacuum_step_hafnia_less_silica_eV": -1.489, "slab_gap_eV": 1.746, "highest_filled_state_shares": {"O": 0.95, "Si": 0.05, "Hf": 0.0, "Hg": 0.0, "La": 0.0}, "lowest_empty_state_shares": {"O": 0.45, "Si": 0.01, "Hf": 0.03, "Hg": 0.5, "La": 0.01}, "threshold_shift_V": 0.344, "largest_force_left_eV_per_angstrom": 0.812, "dopants": {"Hg": {"effective_coordination_number": 2.54, "oxygen_bond_angstrom": 2.12, "share_of_its_oxygens_on_Si": 0.5, "share_of_its_oxygens_on_Hf": 0.6}, "La": {"effective_coordination_number": 4.73, "oxygen_bond_angstrom": 2.437, "share_of_its_oxygens_on_Si": 0.33, "share_of_its_oxygens_on_Hf": 0.76}}, "Si_O_Si_bridges": 43, "oxygens_on_one_Si": 11, "O_O_bonds": 0}, "structure_from_the_learned_potentials": {"cell_angstrom": [10.5, 10.5, 29.0], "elements": "O O O O O O O O O Si O O Si Si O Si Si Si O O O O O O O Si O O O O O Si O O O O O O O O O O Si Si Si O Si O O O Si O O O Si Si O O Si Si Si O Si O Si Si O O Si O Si Si O Hf O O Hf Hf Hf O O Hf Hf O O O O Hf O O O O Hf Hf Hf Hf Hf O O O O Hf Hf O O O Hf O Hf O O O Hf Hf O O Hf O O Hf O Hf O O O Hf Hf O O O O O O Hf O O O O O O O O O O Hg O La O O O O O Hg Hg O O O O La Hg La La", "tags": "011011101101010001010010001001110010000111001101111111010001000001001111211122121221111211221111112221122222122211212222221212211111221222121111111111111111111111", "positions_angstrom": [[2.528, 2.356, 7.666], [3.934, 9.006, 9.241], [9.876, 0.664, 10.362], [9.384, 2.866, 5.394], [3.636, 1.877, 12.983], [10.319, 3.702, 11.32], [0.176, 8.641, 12.768], [5.701, 1.542, 8.052], [7.916, 4.909, 12.034], [2.409, 8.463, 9.547], [9.777, 0.232, 5.663], [2.354, 7.733, 10.993], [1.121, 2.605, 8.44], [10.491, 2.012, 11.23], [4.651, 5.591, 5.124], [5.046, 5.304, 8.278], [5.757, 1.38, 6.439], [10.238, 9.832, 9.554], [10.267, 6.33, 7.479], [8.983, 1.921, 12.185], [6.161, 8.542, 7.781], [0.676, 4.146, 8.284], [6.322, 2.043, 12.609], [8.3, 8.687, 6.112], [2.06, 7.514, 8.264], [2.782, 2.344, 6.048], [4.751, 4.174, 12.439], [6.246, 7.569, 5.338], [6.214, 5.723, 7.246], [9.703, 8.489, 10.311], [1.362, 9.7, 9.432], [9.324, 4.963, 11.249], [2.756, 3.814, 5.36], [6.211, 10.37, 5.964], [7.22, 2.185, 10.122], [10.495, 1.789, 7.599], [9.468, 9.701, 8.118], [2.093, 6.323, 5.955], [4.251, 1.66, 5.826], [4.681, 2.137, 10.563], [1.184, 2.206, 9.979], [6.192, 8.369, 10.47], [6.706, 8.83, 6.284], [8.045, 3.649, 5.98], [4.826, 2.566, 12.138], [3.638, 9.022, 15.205], [3.29, 5.213, 5.942], [8.105, 7.908, 12.237], [0.996, 1.578, 12.469], [4.875, 6.594, 9.219], [2.275, 1.003, 13.262], [5.583, 4.017, 9.071], [7.407, 10.434, 11.499], [10.138, 6.279, 11.825], [1.117, 7.121, 6.993], [7.555, 1.556, 11.598], [1.428, 1.684, 5.399], [7.371, 4.934, 5.152], [9.78, 4.975, 8.245], [4.148, 7.47, 15.288], [6.162, 5.963, 5.641], [6.855, 2.518, 6.003], [9.676, 9.382, 6.547], [8.59, 4.231, 7.42], [10.389, 1.69, 5.967], [5.31, 8.165, 9.128], [3.717, 4.89, 7.473], [0.492, 8.458, 6.302], [6.91, 8.948, 11.782], [9.103, 5.29, 9.66], [5.785, 2.451, 9.401], [9.705, 7.842, 11.79], [3.567, 9.109, 23.876], [3.777, 3.483, 17.276], [3.93, 2.66, 19.607], [0.761, 5.594, 17.102], [1.818, 2.708, 23.446], [1.818, 7.957, 23.444], [7.108, 6.538, 16.805], [7.069, 6.668, 23.812], [4.8, 1.682, 17.399], [3.567, 5.293, 22.345], [5.318, 7.956, 23.444], [3.476, 0.148, 20.208], [3.956, 3.764, 15.464], [5.981, 8.898, 13.122], [7.079, 5.203, 20.302], [0.071, 0.044, 22.345], [5.506, 9.711, 18.401], [3.91, 5.453, 20.132], [0.065, 3.859, 23.869], [5.316, 9.424, 22.056], [1.9, 1.748, 19.626], [5.244, 0.918, 19.535], [7.506, 9.223, 18.394], [0.411, 9.393, 18.77], [5.444, 4.124, 19.801], [7.166, 0.052, 20.183], [0.068, 6.669, 23.812], [3.569, 1.419, 23.818], [1.818, 4.172, 22.054], [2.131, 8.155, 12.967], [10.428, 4.127, 18.221], [8.82, 9.427, 22.052], [1.82, 1.446, 21.864], [8.821, 6.698, 21.858], [8.818, 2.706, 23.439], [0.069, 9.111, 23.87], [8.793, 1.589, 19.705], [7.065, 3.857, 23.865], [5.314, 1.444, 21.858], [7.069, 1.417, 23.809], [8.627, 6.383, 19.677], [1.454, 7.316, 16.632], [5.318, 6.695, 21.861], [8.969, 0.235, 18.181], [5.316, 2.707, 23.439], [8.817, 4.176, 22.051], [8.823, 1.448, 21.856], [0.067, 5.292, 22.344], [1.82, 6.694, 21.861], [7.068, 0.041, 22.343], [9.177, 8.284, 19.289], [3.568, 3.86, 23.872], [7.834, 8.359, 16.625], [7.067, 5.293, 22.344], [3.568, 0.042, 22.35], [10.278, 5.34, 19.976], [0.24, 8.977, 16.807], [7.949, 0.965, 15.524], [1.896, 3.285, 18.072], [7.328, 5.091, 15.343], [1.821, 9.421, 22.052], [8.819, 7.959, 23.44], [6.671, 7.294, 18.734], [3.568, 6.668, 23.816], [0.068, 1.418, 23.816], [5.315, 4.174, 22.05], [9.945, 3.093, 16.269], [7.068, 9.109, 23.869], [5.467, 4.549, 17.832], [0.115, 2.665, 19.798], [6.621, 2.439, 19.631], [5.719, 7.174, 15.466], [2.815, 4.536, 13.527], [1.44, 0.568, 18.083], [6.329, 5.812, 13.288], [1.924, 8.094, 18.71], [3.494, 6.918, 16.719], [1.896, 1.065, 14.848], [1.452, 7.324, 14.716], [0.091, 0.211, 20.291], [0.663, 4.036, 14.785], [6.939, 10.123, 14.451], [8.635, 5.596, 17.818], [3.828, 6.891, 13.774], [8.653, 3.046, 18.361], [2.644, 10.003, 12.817], [10.402, 0.686, 15.934], [4.082, 0.164, 16.241], [7.432, 3.07, 16.437], [4.107, 7.615, 19.355]]}, "structure_after_r2SCAN": {"cell_angstrom": [10.5, 10.5, 29.0], "elements": "O O O O O O O O O Si O O Si Si O Si Si Si O O O O O O O Si O O O O O Si O O O O O O O O O O Si Si Si O Si O O O Si O O O Si Si O O Si Si Si O Si O Si Si O O Si O Si Si O Hf O O Hf Hf Hf O O Hf Hf O O O O Hf O O O O Hf Hf Hf Hf Hf O O O O Hf Hf O O O Hf O Hf O O O Hf Hf O O Hf O O Hf O Hf O O O Hf Hf O O O O O O Hf O O O O O O O O O O Hg O La O O O O O Hg Hg O O O O La Hg La La", "tags": "011011101101010001010010001001110010000111001101111111010001000001001111211122121221111211221111112221122222122211212222221212211111221222121111111111111111111111", "positions_angstrom": [[2.528, 2.356, 7.666], [3.928, 9.01, 9.259], [9.863, 0.713, 10.338], [9.384, 2.866, 5.394], [3.63, 1.779, 12.915], [10.423, 3.787, 11.446], [0.112, 8.676, 12.864], [5.701, 1.542, 8.052], [7.918, 4.858, 11.935], [2.392, 8.485, 9.512], [9.777, 0.232, 5.663], [2.284, 7.72, 10.947], [1.121, 2.605, 8.44], [10.485, 2.048, 11.218], [4.651, 5.591, 5.124], [5.046, 5.304, 8.278], [5.757, 1.38, 6.439], [10.228, 9.87, 9.548], [10.267, 6.33, 7.479], [8.975, 1.991, 12.153], [6.161, 8.542, 7.781], [0.676, 4.146, 8.284], [6.306, 2.089, 12.579], [8.3, 8.687, 6.112], [2.06, 7.514, 8.264], [2.782, 2.344, 6.048], [4.637, 4.104, 12.235], [6.246, 7.569, 5.338], [6.214, 5.723, 7.246], [9.695, 8.559, 10.367], [1.354, 9.727, 9.427], [9.357, 4.989, 11.247], [2.756, 3.814, 5.36], [6.211, 10.37, 5.964], [7.237, 2.241, 10.098], [10.495, 1.789, 7.599], [9.468, 9.701, 8.118], [2.093, 6.323, 5.955], [4.251, 1.66, 5.826], [4.69, 2.004, 10.498], [1.176, 2.258, 9.993], [6.241, 8.348, 10.397], [6.706, 8.83, 6.284], [8.045, 3.649, 5.98], [4.794, 2.488, 12.048], [2.928, 8.489, 15.001], [3.29, 5.213, 5.942], [8.036, 7.992, 12.256], [0.984, 1.577, 12.446], [4.861, 6.592, 9.229], [2.263, 0.9, 13.142], [5.553, 4.03, 9.118], [7.369, 10.488, 11.477], [10.063, 6.349, 11.855], [1.117, 7.121, 6.993], [7.548, 1.608, 11.568], [1.428, 1.684, 5.399], [7.371, 4.934, 5.152], [9.78, 4.975, 8.245], [3.902, 7.126, 15.027], [6.162, 5.963, 5.641], [6.855, 2.518, 6.003], [9.676, 9.382, 6.547], [8.59, 4.231, 7.42], [10.389, 1.69, 5.967], [5.297, 8.162, 9.096], [3.717, 4.89, 7.473], [0.492, 8.458, 6.302], [6.844, 9.008, 11.714], [9.149, 5.293, 9.672], [5.791, 2.453, 9.376], [9.636, 7.918, 11.837], [3.336, 8.894, 23.371], [3.441, 3.204, 16.842], [3.702, 2.454, 19.085], [0.49, 5.579, 16.898], [1.586, 2.494, 22.941], [1.587, 7.742, 22.939], [6.986, 6.49, 16.326], [6.838, 6.453, 23.308], [4.457, 1.413, 16.848], [3.336, 5.078, 21.841], [5.087, 7.742, 22.94], [3.28, -0.074, 19.698], [2.966, 3.618, 15.069], [5.765, 8.887, 12.925], [6.825, 5.012, 19.785], [-0.16, -0.171, 21.84], [5.322, 9.55, 17.848], [3.7, 5.242, 19.606], [-0.166, 3.644, 23.365], [5.085, 9.209, 21.552], [1.645, 1.549, 19.213], [5.017, 0.73, 18.988], [7.33, 9.077, 17.951], [0.197, 9.211, 18.26], [5.23, 3.916, 19.26], [6.957, -0.148, 19.665], [-0.163, 6.455, 23.307], [3.338, 1.204, 23.314], [1.587, 3.958, 21.549], [2.017, 8.081, 12.838], [10.212, 3.973, 17.858], [8.589, 9.213, 21.548], [1.589, 1.231, 21.359], [8.59, 6.484, 21.353], [8.586, 2.492, 22.934], [-0.162, 8.896, 23.365], [8.606, 1.36, 19.216], [6.834, 3.642, 23.36], [5.083, 1.23, 21.353], [6.838, 1.203, 23.304], [8.387, 6.209, 19.221], [1.348, 7.152, 16.271], [5.086, 6.481, 21.356], [8.87, -0.034, 17.72], [5.085, 2.492, 22.934], [8.586, 3.961, 21.546], [8.592, 1.233, 21.352], [-0.164, 5.078, 21.839], [1.589, 6.48, 21.356], [6.837, -0.174, 21.838], [9.007, 8.073, 18.808], [3.337, 3.645, 23.367], [7.757, 8.254, 16.156], [6.836, 5.078, 21.839], [3.337, -0.173, 21.845], [10.024, 5.149, 19.538], [0.162, 8.806, 16.275], [7.754, 0.923, 15.289], [1.616, 3.105, 17.696], [7.096, 5.133, 14.814], [1.59, 9.206, 21.547], [8.588, 7.745, 22.936], [6.508, 7.159, 18.255], [3.336, 6.453, 23.311], [-0.163, 1.203, 23.311], [5.084, 3.959, 21.545], [9.8, 3.197, 15.6], [6.837, 8.894, 23.364], [5.201, 4.201, 17.254], [-0.134, 2.501, 19.428], [6.452, 2.246, 19.041], [5.477, 7.239, 15.18], [2.656, 4.53, 13.146], [1.222, 0.413, 17.62], [6.192, 5.897, 12.82], [1.772, 7.943, 18.221], [3.323, 6.45, 16.389], [1.849, 0.87, 14.712], [1.16, 6.489, 14.25], [-0.106, 0.024, 19.79], [0.136, 4.714, 14.547], [6.674, 10.072, 14.326], [8.337, 5.299, 17.378], [3.668, 6.649, 13.466], [8.643, 2.634, 17.676], [2.634, 9.916, 12.65], [10.174, 0.702, 15.568], [3.638, -0.23, 15.898], [7.232, 3.079, 15.943], [3.928, 7.435, 19.058]]}, "run_times": ["melt and quench of 2 cells with the learned potential PET-MAD, 64 runs (162 atoms): 2,483 to 5,645 s each on 4 vCPUs (AMD EPYC, Intel Xeon).", "r²SCAN relaxation, 117 runs (162 atoms): 129 to 1,489 s each on 16 vCPUs (AMD EPYC, Intel Xeon).", "HSE06 single point, 3 runs (162 atoms): 426 to 849 s each on 16 vCPUs (AMD EPYC, Intel Xeon)."]}